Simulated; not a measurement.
{"material": "amorphous Zr₄₅Sr₃₃Al₁₇La₅ oxynitride with 38% N", "nominal_atomic_percent": {"Al": 7.36, "La": 2.16, "N": 21.56, "O": 35.17, "Sr": 14.28, "Zr": 19.47}, "how_its_cells_were_made": "The learned potential PET-MAD-S 1.6 cooled 6 melts of about 98 atoms (starting temperature 3700 to 4400 K) at 81 to 96 K/ps, with its pressure corrected to DFT's, to 45% of their starting temperature, and then to 300 K in a few ps. VASP, in r²SCAN+rVV10 without spin, then relaxed each glass's atoms and volume at 0 K. Springs kept the hot anions from pairing. So fast a quench leaves more disorder than a real glass has, and the composition may really crystallise or unmix.", "cell": "Number 3 of 6. One cell's values scatter about the glass's.", "atoms_in_the_cell": {"Al": 8, "La": 2, "N": 22, "O": 36, "Sr": 14, "Zr": 20}, "structure": {"method": "A learned potential's quench, last relaxed in r²SCAN+rVV10 by our DFT code.", "cubic_cell_side_angstrom": 11.595, "positions_angstrom": {"Al": [[2.1, 7.16, 2.55], [1.29, 0.75, 1.77], [1.37, 5.17, 4.85], [9.33, 5.0, 10.93], [8.45, 9.3, 2.34], [10.72, 10.4, 2.07], [0.95, 2.97, 7.01], [3.42, 7.37, 4.85]], "La": [[4.5, 5.02, 2.41], [4.29, 2.13, 11.33]], "N": [[8.16, 3.48, 10.85], [8.85, 6.26, 9.7], [6.65, 1.09, 4.22], [1.51, 4.67, 6.6], [1.85, 5.37, 9.81], [3.06, 7.2, 6.63], [7.74, 3.32, 5.75], [2.73, 8.61, 3.62], [11.18, 4.89, 4.53], [3.03, 11.27, 8.94], [5.09, 9.43, 8.17], [8.46, 2.73, 2.41], [3.26, 11.29, 5.87], [5.83, 2.62, 1.59], [0.65, 10.03, 6.3], [0.36, 1.48, 6.22], [11.27, 6.91, 7.51], [2.65, 5.9, 3.83], [0.0, 11.36, 0.79], [9.46, 9.35, 8.05], [0.14, 11.29, 8.79], [10.91, 3.39, 8.0]], "O": [[6.76, 10.84, 6.53], [10.97, 4.38, 11.16], [11.52, 10.08, 3.59], [8.03, 0.3, 0.32], [5.94, 0.64, 10.3], [1.98, 9.7, 11.06], [9.92, 8.93, 1.4], [2.68, 0.65, 0.59], [2.21, 11.58, 3.08], [7.45, 9.63, 10.12], [4.74, 9.39, 11.14], [5.5, 11.29, 1.78], [8.75, 5.68, 0.88], [1.57, 8.32, 8.96], [5.43, 1.6, 7.19], [0.94, 2.09, 10.86], [8.27, 8.45, 3.88], [9.7, 0.99, 9.94], [0.49, 2.2, 2.36], [3.23, 4.07, 0.64], [6.85, 5.14, 3.03], [3.01, 6.94, 1.02], [4.14, 7.08, 9.35], [4.77, 3.56, 4.38], [8.88, 5.76, 6.67], [5.17, 7.71, 5.1], [5.65, 5.48, 0.33], [9.03, 10.96, 2.77], [9.3, 0.69, 6.22], [0.5, 6.78, 1.97], [4.58, 3.92, 9.7], [7.08, 9.13, 1.33], [5.7, 5.53, 7.17], [7.21, 7.82, 7.32], [2.01, 2.45, 8.29], [8.08, 1.83, 8.23]], "Sr": [[9.75, 10.15, 5.23], [0.86, 7.41, 11.27], [3.35, 9.91, 1.44], [7.17, 6.39, 5.13], [1.01, 4.35, 1.5], [6.0, 9.86, 4.31], [7.52, 4.31, 8.2], [7.1, 7.3, 11.3], [10.4, 2.3, 4.26], [9.94, 6.57, 2.81], [4.1, 1.31, 3.87], [9.73, 10.3, 10.7], [4.12, 3.69, 7.16], [10.3, 2.0, 0.56]], "Zr": [[11.59, 9.26, 7.96], [1.73, 6.46, 7.96], [1.76, 10.19, 4.5], [7.36, 4.05, 1.17], [0.72, 3.64, 9.68], [4.97, 7.35, 7.38], [7.25, 9.64, 8.09], [10.24, 1.31, 7.92], [4.57, 11.36, 7.46], [3.47, 9.23, 9.59], [6.78, 3.28, 4.05], [9.19, 7.23, 8.04], [3.87, 5.43, 10.7], [6.29, 10.58, 11.59], [7.78, 1.6, 10.21], [1.4, 0.0, 10.53], [7.31, 1.36, 6.28], [10.75, 5.07, 6.54], [1.56, 0.17, 7.22], [7.24, 1.04, 2.23]]}}, "density": {"method": "The volume that VASP's r²SCAN+rVV10 gave after the learned potential's quench.", "known_error": "It was 4% from the measured density (root mean square) in 45 oxide glasses and dense films.", "g_per_cm3": 4.72}, "thermal_conductivity": {"method": "Calculated by the harmonic theory of Allen and Feldman, in r²SCAN+rVV10 without spin, by our plane-wave PAW DFT code. That relaxed the cell's atoms again at its volume, to 0.003 eV/Å, and found its force constants by perturbation theory, at 500 eV and Γ. They were interpolated to 4×4×4 wavevectors, with the long-ranged forces of the Born charges. A mode's diffusivity sums its couplings to the others by the heat flux, and we gave that sum's delta function a Gaussian's standard deviation of 1 meV, which is four spacings of the lower half of the modes. The modes have Bose–Einstein statistics, and the structure is frozen at every temperature. Anharmonicity, the long free paths of sound waves, any electrons' heat and a film's interfaces are left out.", "known_error": "It usually reads low, and it failed its check on films. For about 55 bulk oxide glasses at room temperature, it gave a median 0.8 of the measured value, and 0.65 to 1.1 for eight in ten. About a quarter of those were measured as diffusivities, which we multiplied by our own heat capacities. For 19 oxide and nitride films the median was 0.8 too, but that range was 0.5 to 1.6, and it predicted the changes between one laboratory's films no better than assuming none. In–Zn and In–Ga–Zn oxides read 0.45 to 0.75, and no oxide of Hf or Zr could be checked. Other temperatures are nearly unchecked, and the cold values can be much lower still, as Si₃N₄'s was at 100 K.", "at_300_k_w_per_m_k": 0.735, "along_x_y_and_z_at_300_k_w_per_m_k": [0.746, 0.722, 0.738], "by_temperature_w_per_m_k": {"100 K": 0.397, "150 K": 0.531, "200 K": 0.624, "250 K": 0.689, "300 K": 0.735, "400 K": 0.791, "500 K": 0.822, "600 K": 0.841}}, "dielectric_response": {"method": "Perturbation theory in r²SCAN+rVV10 by our DFT code, on a shifted 2×2×2 mesh, with the ions' part from the harmonic modes at Γ. One soft mode can dominate that part in a cell.", "known_error": "These weren't themselves checked against measurements. In 356 oxide cells both constants were a median 2% above those of a method in VASP, whose static constant erred by about 25% against measured oxides. That one was 1.6 to 1.8 times too high for five of nine films with much La or Zr, and only 0.4 to 0.6 of the four highest measured constants, those of Nb₂O₅, SrTa₂O₆, LaLuO₃ and a bismuth borate.", "electronic_dielectric_constant": 4.57, "static_dielectric_constant": 20.0, "mean_born_charges_e": {"Al": 2.46, "La": 3.94, "N": -2.89, "O": -2.45, "Sr": 2.57, "Zr": 4.42}}, "run_times": ["r²SCAN+rVV10 relaxation, perturbation theory with a field and Allen–Feldman sums in our DFT code (102 atoms): 583 s on 16 vCPUs (AMD EPYC)."]}